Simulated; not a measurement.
{"series": "Ta through openings in monolayer GaS", "what_changes": "the opening", "about": "These values are gathered from the members' own records, and the series may have further members that aren't given here. A pair of members is compared in the methods that have both. The methods disagree on it if two put it in opposite orders, each by more than any stated margin, and it's otherwise too close to tell if one is within that margin. Signs are counted likewise. A percentage is null where the mean size is within the margin. Agreement between methods doesn't show that they're right.", "quantities": [{"quantity": "the barrier for one neutral atom to pass through, from where it lands on the upper face (0 where it falls into the opening; a low one can hide a deep trap, as it leaves out the energy to get away), in eV", "methods_and_checks": ["Plane-wave PAW DFT in our DFT code, on a neutral, free-standing sheet. r²SCAN+rVV10 (in TaS₂ and NbS₂, rev-vdW-DF2) relaxed the minima and paths, which the learned potential PET-MAD-S 1.6 proposed, and the other functionals are single points at its structures. The barriers are unchecked, as we found no measured one for a metal's passage through a known opening. Against related measurements, mostly on supported sheets or bulk crystals, r²SCAN+rVV10 missed two of our marks. Taking a top under the free atom's energy plus 0.3 eV as passable, it gave 4 of 5 reported outcomes (3 of them inferred with DFT's help), but not the only one that was blocked, Au at bilayer silica. For K on graphene it gave a binding 46% (0.46 eV) stronger, and a height just over 7% lower, than those on graphite, against marks of 25% and 7%. It met our marks on 6 bond lengths in graphene's holes (1.2% off on average; 4 are EXAFS fits of N-doped carbon powders) and on adatoms' sites and magnetism (5 of 6 right, but not Co's site). The search can miss a lower path or minimum. A second one, with other random starts and twice the effort, moved 5 of 58 random cases' barriers by over 0.1 eV: one down by 0.4 eV (53%), and four up by 8 to 14%. Another learned potential led DFT to a barrier over 0.1 eV lower in 2 of 27 (by 4 to 5%), and to such a deeper minimum in 1 of 28 (by 7% of its binding). Cells about twice as large moved 10 barriers by 0.05 eV on average (1.5% of their mean, but 45% of the smallest), and their binding energies by up to 7%, though the cases that depend most on the k-mesh weren't among them. In 4 cases VASP, on the same structures, differed by up to 0.02 eV in the barrier (at most 8%) and up to 0.13 eV in the binding energy (29% of that one)."], "members": [{"member": "no defect", "note": "A trap lies on the path, out of which the atom has to climb about 1.7 eV in r²SCAN+rVV10, more than the barrier from above.", "r²SCAN+rVV10": 0.08, "HSE06+rVV10": 0.13, "rev-vdW-DF2": 0.29, "RPBE": 0.42}, {"member": "one S vacancy in the upper face", "note": "A trap lies on the path, out of which the atom has to climb about 4.0 eV in r²SCAN+rVV10, more than the barrier from above. On the way from below the atom meets a trap, out of which it has to climb about 2.6 eV in r²SCAN+rVV10, more than the barrier from that side. A negative barrier means that those single points put the top's structure under the landing's, so that they show no barrier at that structure. In r²SCAN+rVV10 the cell's moment is 1 μB at the upper landing and 3 at the top, so the barrier assumes that the spin changes freely on the way. The top is a crossing of two electronic states, and not a smooth saddle. Other functionals would put that crossing elsewhere, so their single points there are probably too low.", "r²SCAN+rVV10": 2.51, "HSE06+rVV10": 2.55, "rev-vdW-DF2": 2.46, "RPBE": 2.29}], "agreement": {"margin": 0.1, "all methods": {"on_each_member's_sign": {"agree": 1, "disagree": 0, "too_close_to_tell": 1}, "on_each_pair's_order": {"agree": 1, "disagree": 0}}, "HSE06+rVV10 against r²SCAN+rVV10": {"on_each_member's_sign": {"agree": 1, "disagree": 0, "too_close_to_tell": 1}, "on_each_pair's_order": {"agree": 1, "disagree": 0}, "mean_difference": 0.045, "mean_absolute_difference_as_percent_of_the_mean_size": 3.5, "mean_absolute_difference_in_changes_between_members_as_percent_of_their_mean_size": 0.4}, "rev-vdW-DF2 against r²SCAN+rVV10": {"on_each_member's_sign": {"agree": 1, "disagree": 0, "too_close_to_tell": 1}, "on_each_pair's_order": {"agree": 1, "disagree": 0}, "mean_difference": 0.08, "mean_absolute_difference_as_percent_of_the_mean_size": 10.0, "mean_absolute_difference_in_changes_between_members_as_percent_of_their_mean_size": 10.7}, "RPBE against r²SCAN+rVV10": {"on_each_member's_sign": {"agree": 1, "disagree": 0, "too_close_to_tell": 1}, "on_each_pair's_order": {"agree": 1, "disagree": 0}, "mean_difference": 0.06, "mean_absolute_difference_as_percent_of_the_mean_size": 21.6, "mean_absolute_difference_in_changes_between_members_as_percent_of_their_mean_size": 23.0}}}, {"quantity": "the atom's binding energy in the deepest minimum that was found at the opening with the sheet's atoms in their places, from the free atom (positive where it binds), in eV", "methods_and_checks": ["Plane-wave PAW DFT in our DFT code, on a neutral, free-standing sheet. r²SCAN+rVV10 (in TaS₂ and NbS₂, rev-vdW-DF2) relaxed the minima and paths, which the learned potential PET-MAD-S 1.6 proposed, and the other functionals are single points at its structures. The barriers are unchecked, as we found no measured one for a metal's passage through a known opening. Against related measurements, mostly on supported sheets or bulk crystals, r²SCAN+rVV10 missed two of our marks. Taking a top under the free atom's energy plus 0.3 eV as passable, it gave 4 of 5 reported outcomes (3 of them inferred with DFT's help), but not the only one that was blocked, Au at bilayer silica. For K on graphene it gave a binding 46% (0.46 eV) stronger, and a height just over 7% lower, than those on graphite, against marks of 25% and 7%. It met our marks on 6 bond lengths in graphene's holes (1.2% off on average; 4 are EXAFS fits of N-doped carbon powders) and on adatoms' sites and magnetism (5 of 6 right, but not Co's site). The search can miss a lower path or minimum. A second one, with other random starts and twice the effort, moved 5 of 58 random cases' barriers by over 0.1 eV: one down by 0.4 eV (53%), and four up by 8 to 14%. Another learned potential led DFT to a barrier over 0.1 eV lower in 2 of 27 (by 4 to 5%), and to such a deeper minimum in 1 of 28 (by 7% of its binding). Cells about twice as large moved 10 barriers by 0.05 eV on average (1.5% of their mean, but 45% of the smallest), and their binding energies by up to 7%, though the cases that depend most on the k-mesh weren't among them. In 4 cases VASP, on the same structures, differed by up to 0.02 eV in the barrier (at most 8%) and up to 0.13 eV in the binding energy (29% of that one)."], "members": [{"member": "no defect", "note": "In r²SCAN+rVV10 a minimum with an atom of the sheet out of its place lies 0.42 eV deeper.", "r²SCAN+rVV10": 4.07, "HSE06+rVV10": 4.03, "rev-vdW-DF2": 4.19, "RPBE": 3.51}, {"member": "one S vacancy in the upper face", "note": "The top is a crossing of two electronic states, and not a smooth saddle. Other functionals would put that crossing elsewhere, so their single points there are probably too low.", "r²SCAN+rVV10": 6.35, "HSE06+rVV10": 6.36, "rev-vdW-DF2": 6.19, "RPBE": 5.42}], "agreement": {"margin": 0.1, "all methods": {"on_each_member's_sign": {"agree": 2, "disagree": 0}, "on_each_pair's_order": {"agree": 1, "disagree": 0}}, "HSE06+rVV10 against r²SCAN+rVV10": {"on_each_member's_sign": {"agree": 2, "disagree": 0}, "on_each_pair's_order": {"agree": 1, "disagree": 0}, "mean_difference": -0.015, "mean_absolute_difference_as_percent_of_the_mean_size": 0.5, "mean_absolute_difference_in_changes_between_members_as_percent_of_their_mean_size": 2.2}, "rev-vdW-DF2 against r²SCAN+rVV10": {"on_each_member's_sign": {"agree": 2, "disagree": 0}, "on_each_pair's_order": {"agree": 1, "disagree": 0}, "mean_difference": -0.02, "mean_absolute_difference_as_percent_of_the_mean_size": 2.7, "mean_absolute_difference_in_changes_between_members_as_percent_of_their_mean_size": 12.3}, "RPBE against r²SCAN+rVV10": {"on_each_member's_sign": {"agree": 2, "disagree": 0}, "on_each_pair's_order": {"agree": 1, "disagree": 0}, "mean_difference": -0.745, "mean_absolute_difference_as_percent_of_the_mean_size": 14.3, "mean_absolute_difference_in_changes_between_members_as_percent_of_their_mean_size": 16.2}}}]}